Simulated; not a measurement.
{"formula": "CaCuCo2F8", "space_group": "Cmmm", "property": "orbital make-up of the electronic states", "method": {"name": "r²SCAN+U (U = 2.3 eV on Co), with Löwdin's projections of the states", "program": "our DFT code", "known_error": "In our tests on eleven compounds of Cr to Ni, VASP's U, which acts on other orbitals than our DFT code's, gave the d states 1 to 9 points more of the valence edge, in one made the lowest empty state another band's, and moved the d states' centre up by up to 0.4 eV and the anion's p down by up to 0.6 in the five where those were compared, while another choice of orbitals often changes a share by 10 to 60% of itself."}, "notes": ["Our DFT code projects the states on free atoms' orbitals, made orthogonal by Löwdin's method, and our own script averages over energy, so counts and shares are approximate.", "A shell's centre is the mean energy of the middle 80% of its filled states, over all its element's atoms, and its marks are the means around their 10% and 90% points. Its count includes its share of the bonds, so a formally empty shell has one too.", "What a shell has below the lowest energy that is counted, as in the 2s bands of N, O and F, is left out, so its count can be short.", "Energies are from the valence-band top, and states are counted down to −12 eV. A shell may have gaps between its marks, so its centre is a mean and needn't be a level. Weight in a distant band can pull a mark far out, and the centre too.", "The U lowers the filled states of the shell that it acts on and raises the empty ones, so these figures depend on its size.", "The shares of the highest filled and the lowest empty state are means over any states that are degenerate with them. Those within 0.3 eV can differ, since a flatter band nearby can outweigh that state.", "The rest of the states lies in shells that aren't named, such as most elements' outer s, or in no orbital, as between the atoms. Most metals' empty p shells aren't projected on, so their neighbours' counts and shares take in part of that weight.", "The empty d shell of Ca is projected on for the shares, and not for the counts.", "The d shell of Ca is wide enough to take in part of the neighbours' states, so its weight in the filled states can be too high.", "The remaining notes are on the crystal's structure and ground state.", "r²SCAN+U can choose the wrong magnetic order, or give one to a crystal that really has none."], "caution": "The crystal's structure or ground state is in some doubt; see the notes after the results.", "structure": {"cell": {"a": 6.746, "b": 7.016, "c": 6.429}, "sites": [["Ca", "2a", 0, 0, 0], ["Cu", "2d", 0, 0, 0.5], ["Co", "4l", 0, 0.5, 0.2607], ["F", "4i", 0, 0.3211, 0], ["F", "4j", 0, 0.3132, 0.5], ["F", "8o", 0.1975, 0, 0.2778]], "relaxed_in": "r²SCAN+U (U = 2.3 eV on Co)", "starting_structure": "a calculated one from the Alexandria database"}, "values": {"filled_shells": {"Cu 3d": {"electrons_per_atom": 9.1, "centre_eV": -2.16, "lower_mark_eV": -5.3, "upper_mark_eV": -0.6}, "Co 3d": {"electrons_per_atom": 7.1, "centre_eV": -2.55, "lower_mark_eV": -5.7, "upper_mark_eV": -0.5}, "F 2p": {"electrons_per_atom": 5.7, "centre_eV": -4.39, "lower_mark_eV": -6.0, "upper_mark_eV": -2.4}}, "shares_within_0.3_eV_of_the_valence_band_top_percent": {"Cu 3d": 73, "F 2p": 18, "Co 3d": 6, "the rest": 3}, "shares_within_0.3_eV_of_the_conduction_band_bottom_percent": {"Cu 3d": 76, "F 2p": 20, "Co 3d": 1, "the rest": 3}, "shares_of_the_highest_filled_state_percent": {"Cu 3d": 73, "F 2p": 22, "Co 3d": 3, "the rest": 2}, "shares_of_the_lowest_empty_state_percent": {"Cu 3d": 78, "F 2p": 19, "the rest": 2}}, "ground_state": {"method": "r²SCAN+U", "program": "our DFT code", "energy_above_hull_meV_per_atom": 60, "magnetic_order": "antiferromagnetic"}, "notes_on_the_results": {"notes": ["The remaining notes are on the crystal's structure and ground state.", "The electrons with a U may settle in several states, and this is the lowest that a search found in this cell.", "The crystal has moments on Cu, which has no U, and in our tests on such compounds the gap in r²SCAN+U was typically a third of HSE06's."]}, "run_times": {"this_property": ["Our DFT code, r²SCAN+U single point with density of states, 2 runs (24 atoms, 5×5×5 k-mesh, 10×10×10 k-mesh for the density of states, spin-polarised): 41 to 65 s each on 16 vCPUs (AMD EPYC).", "Of these, the runs added for the analysis of the shells (methods run: r²SCAN+U) used 17 vCPU-minutes.", "Of these, the runs added for the analysis of the band edges (methods run: r²SCAN+U) used 11 vCPU-minutes.", "A calculation may also rest on runs that weren't added for it."]}}